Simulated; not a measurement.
{"series": "Capture at the levels of H_i in bulk 2H-WS₂", "what_changes": "the charge", "about": "These values are gathered from the members' own records, and the series may have further members that aren't given here. A pair of members is compared in the methods that have both. The methods disagree on it if two put it in opposite orders, each by more than any stated margin, and it's otherwise too close to tell if one is within that margin. Signs are counted likewise. A percentage is null where the mean size is within the margin. Agreement between methods doesn't show that they're right.", "quantities": [{"quantity": "the level above the valence band, in eV", "methods_and_checks": ["DFT, in supercells of 120 to 224 sites, with the screened hybrid HSE06, r²SCAN with 1/ε∞ of exact exchange (DD-r²SCAN), the middle-range hybrid HISS and plain r²SCAN. Each has its own band edges and its own curves, along the line between the two charges' minima. A small v is a vacancy. HSE06's levels passed their lab check, missing 55 measured ones, mostly in Si, Ge and GaN, by 0.13 eV on average (10% of the gap), while HISS's and r²SCAN's failed it. HSE06's differences within a host missed by 0.14 eV, nearly their own mean size, its only three in oxides were about 0.4 eV too shallow, and no gate oxide or silicon nitride was checked."], "members": [{"member": "(+1/0)", "note": "Its own record has further notes.", "HSE06": 0.95, "DD-r²SCAN": 0.91, "HISS": 1.02, "r²SCAN": 0.69}, {"member": "(0/-1)", "HSE06": 1.16, "DD-r²SCAN": 1.16, "HISS": 1.3, "r²SCAN": 0.89}], "agreement": {"margin": 0.03, "all methods": {"on_each_member's_sign": {"agree": 2, "disagree": 0}, "on_each_pair's_order": {"disagree": 0}}, "DD-r²SCAN against HSE06": {"on_each_member's_sign": {"agree": 2, "disagree": 0}, "on_each_pair's_order": {"disagree": 0}, "mean_difference": -0.02, "mean_absolute_difference_as_percent_of_the_mean_size": 1.9, "mean_absolute_difference_in_changes_between_members_as_percent_of_their_mean_size": 19.0}, "HISS against HSE06": {"on_each_member's_sign": {"agree": 2, "disagree": 0}, "on_each_pair's_order": {"disagree": 0}, "mean_difference": 0.105, "mean_absolute_difference_as_percent_of_the_mean_size": 10.0, "mean_absolute_difference_in_changes_between_members_as_percent_of_their_mean_size": 33.3}, "r²SCAN against HSE06": {"on_each_member's_sign": {"agree": 2, "disagree": 0}, "on_each_pair's_order": {"disagree": 0}, "mean_difference": -0.265, "mean_absolute_difference_as_percent_of_the_mean_size": 25.1, "mean_absolute_difference_in_changes_between_members_as_percent_of_their_mean_size": 4.8}}}, {"quantity": "the mean of the two charges' relaxation energies, in eV", "methods_and_checks": ["DFT, in supercells of 120 to 224 sites, with the screened hybrid HSE06, r²SCAN with 1/ε∞ of exact exchange (DD-r²SCAN), the middle-range hybrid HISS and plain r²SCAN. Each has its own band edges and its own curves, along the line between the two charges' minima. A small v is a vacancy. These missed their lab check: 20 in HSE06, mostly in GaN, were too large by 0.17 eV on average (53% of their mean), as an offset and not a factor, though changes within a host were good to 28%."], "members": [{"member": "(+1/0)", "note": "Its own record has further notes. HSE06's, DD-r²SCAN's, HISS's and r²SCAN's rest on an extended curve."}, {"member": "(0/-1)", "HSE06": 0.12, "HISS": 0.13, "r²SCAN": 0.1}]}, {"quantity": "the classical barrier to capturing an electron, in eV, where the level is in the gap and the curves give one under 2.5", "methods_and_checks": ["DFT, in supercells of 120 to 224 sites, with the screened hybrid HSE06, r²SCAN with 1/ε∞ of exact exchange (DD-r²SCAN), the middle-range hybrid HISS and plain r²SCAN. Each has its own band edges and its own curves, along the line between the two charges' minima. A small v is a vacancy. These missed their lab check: half of 16 in HSE06 were 0.12 to 2.3 eV where the measured activation energy is under 0.09, so a high one doesn't show that the real capture is slow."], "members": [{"member": "(+1/0)", "note": "Its own record has further notes. HSE06's, DD-r²SCAN's, HISS's and r²SCAN's rest on an extended curve.", "HSE06": 0.04, "DD-r²SCAN": 0.01, "HISS": 0.02, "r²SCAN": 0.04}, {"member": "(0/-1)", "note": "DD-r²SCAN's and r²SCAN's rest on an extended curve.", "HSE06": 0.09, "HISS": 0.06, "r²SCAN": 0.02}]}]}